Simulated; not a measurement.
{"material": "amorphous SiO₂/largely crystalline HfO₂ with an oxide layer of 75% Th and 25% Al", "family": "dipole layers between amorphous silica and largely crystalline hafnia", "design": {"dopant": "Th", "codopant": "Al", "share": 25}, "added_cations_1e14_per_cm2": {"Al": 1.81, "Th": 5.44}, "method": "Learned potentials made this structure. NEP89 quenched the two films, and PET-MAD relaxed them, and then, with every mass set to 25 u, melted the middle of the stack at 5000 K, held it at 3200 K for 4.5 ps, cooled it to 1400 K in 9 ps and then to 100 K, and relaxed it. r²SCAN at 500 eV (PAW, Γ point, dipole correction) then relaxed it for up to 12 steps, towards 0.12 eV/Å. Atoms tagged 0 stayed where the potentials put them, and those tagged 2 moved as one body. The undoped stacks' and crystalline oxides' values were calculated beforehand in the DFT code, with the same PAW files. A threshold shift is the vacuum step of a blank, which is the same stack with a layer of HfO₂, less this stack's.", "check_against_measurements": "This method missed its check: for six elements, differences between mean shifts were 0.32 V off, where 0.25 was allowed and predicting no change gives 0.44. That supports a large change's direction, and not its size. The other quantities are unchecked. Measured with Al alone, in other stacks: +40 mV for each 10¹⁴/cm² (Suarez-Segovia et al., IEEE Electron Device Letters), and +0.12 V for 0.56 nm of its oxide (Zheng et al., IEEE Transactions on Electron Devices, 2022). No measured shift was compared for Th.", "limits": "There is no silicon channel, gate metal or fixed charge, and the layer was put at the interface by hand. The potentials have no explicit long-range electrostatics. PET-MAD's energies favour large dipoles more than r²SCAN's do, so it probably exaggerates differences between layers. The slab's free faces can set its gap. The melt's height is fixed by an assumed volume for each oxide, which the added thickness mostly repeats.", "note": "This is one small glass. Its step scatters from glass to glass by 0.6 to 1.2 V, depending on the layer, so only the mean of many is a prediction. A state's shares are as the DFT code divides it among the atoms, and another division would give other shares.", "zero_of_the_shifts": "The blank only adds HfO₂ to HfO₂, which should shift nothing, yet its vacuum step lies 0.26 ± 0.05 V from that of the stack with no layer, for an unknown cause. So the zero of these shifts is unsure by about that much, and those from the blank were mostly more negative than the measured ones. This layer's mean shift is negative from the blank and positive from the stack with no layer, so the calculation doesn't show which way it moves a threshold.", "threshold_shift_of_all_cells_V": {"mean": -0.252, "standard_error": 0.064, "cells": 127, "mean_from_the_stack_with_no_layer": 0.019}, "r2SCAN": {"vacuum_step_hafnia_less_silica_eV": -1.082, "slab_gap_eV": 4.003, "highest_filled_state_shares": {"Si": 0.0, "O": 0.96, "Hf": 0.04, "Al": 0.0, "Th": 0.0}, "lowest_empty_state_shares": {"Si": 0.03, "O": 0.5, "Hf": 0.17, "Al": 0.01, "Th": 0.29}, "threshold_shift_V": -0.851, "largest_force_left_eV_per_angstrom": 0.066, "dopants": {"Al": {"effective_coordination_number": 3.89, "oxygen_bond_angstrom": 1.786, "share_of_its_oxygens_on_Si": 0.25, "share_of_its_oxygens_on_Hf": 0.62}, "Th": {"effective_coordination_number": 5.27, "oxygen_bond_angstrom": 2.305, "share_of_its_oxygens_on_Si": 0.5, "share_of_its_oxygens_on_Hf": 0.42}}, "Si_O_Si_bridges": 39, "oxygens_on_one_Si": 18, "O_O_bonds": 0}, "structure_from_the_learned_potentials": {"cell_angstrom": [10.5, 10.5, 30.0], "elements": "Si O O O O Si Si O O O Si O Si O O Si Si O Si Si O O O O O O O Si O O Si O O O O O O O Si O Si Si O O Si O Si O O O O Si O O O O Si O O O Si O O Si O O Si O O Si Si Si O Hf Hf O O O O O O O O Hf O Hf O O O O O Hf O Hf O Hf O O O O O Hf Hf O O Hf Hf O O O O O Hf Hf O O O O Hf Hf O O O O Hf Hf O O O O Hf Hf O O Hf Hf O Hf Hf O O O Hf O Al O O O O Th O O Th Al Th Th O Th O O O O O O O O Th", "tags": "00000101101101110010101010110010110000110110010101101101111000011010010022122212111111222121212112212111221211122211112212211211122222211221221111111111111111111111111", "positions_angstrom": [[2.89, 8.423, 6.047], [7.888, 6.806, 6.396], [8.286, 2.009, 7.374], [9.665, 8.575, 5.899], [4.387, 8.602, 5.472], [6.207, 1.693, 18.384], [6.776, 9.222, 8.929], [4.366, 4.066, 9.54], [0.873, 4.505, 12.648], [8.072, 8.752, 8.065], [1.509, 3.05, 12.196], [2.518, 7.893, 15.429], [1.938, 3.24, 7.114], [6.913, 0.01, 9.832], [8.168, 2.499, 15.33], [8.596, 4.928, 10.012], [1.843, 8.073, 8.588], [3.144, 2.26, 6.635], [7.96, 3.974, 14.678], [1.388, 6.0, 6.589], [5.726, 2.431, 10.977], [4.971, 0.527, 5.882], [4.302, 2.798, 14.269], [1.742, 9.541, 5.69], [9.548, 5.654, 11.139], [8.966, 5.626, 8.584], [5.352, 9.128, 12.129], [9.866, 5.194, 12.632], [0.643, 9.047, 8.047], [0.4, 2.81, 6.81], [9.813, 2.01, 10.263], [2.182, 4.626, 6.352], [7.144, 4.979, 10.721], [2.271, 0.618, 19.706], [7.006, 9.18, 5.637], [5.868, 2.868, 6.326], [1.496, 6.551, 8.121], [10.315, 5.756, 6.292], [3.092, 1.744, 14.332], [6.5, 7.979, 9.976], [8.16, 8.385, 6.471], [7.52, 1.026, 15.503], [8.867, 1.246, 11.269], [10.125, 0.452, 6.42], [8.85, 5.644, 6.96], [2.879, 3.366, 11.376], [0.329, 9.528, 6.51], [2.243, 8.161, 10.14], [4.987, 1.571, 8.386], [9.161, 3.422, 9.839], [2.576, 1.475, 15.806], [9.874, 1.693, 7.391], [0.648, 2.29, 11.124], [8.257, 9.301, 12.756], [2.157, 7.042, 5.612], [10.093, 6.452, 13.616], [5.844, 7.753, 11.422], [2.364, 5.617, 10.459], [2.739, 4.463, 15.942], [5.635, 9.435, 7.802], [4.702, 1.822, 6.793], [6.578, 3.609, 8.688], [3.113, 8.473, 7.664], [2.855, 7.026, 11.127], [1.77, 2.327, 13.567], [1.97, 3.516, 8.699], [2.807, 4.157, 9.928], [10.328, 1.296, 8.876], [8.047, 4.34, 6.496], [5.421, 2.776, 9.433], [7.188, 3.207, 7.218], [5.518, 9.542, 6.189], [3.431, 2.048, 22.7], [10.43, 0.578, 24.093], [1.879, 7.964, 17.384], [6.926, 2.048, 22.705], [5.176, 4.535, 24.47], [5.182, 6.976, 24.521], [5.499, 8.792, 20.679], [5.182, 9.785, 24.466], [5.378, 4.871, 16.529], [3.217, 9.103, 18.435], [1.719, 3.006, 20.873], [3.318, 9.586, 20.38], [5.249, 3.183, 20.888], [1.872, 4.588, 17.873], [10.428, 4.576, 22.513], [10.425, 7.299, 22.708], [10.436, 9.827, 22.509], [0.104, 8.072, 18.536], [1.683, 9.782, 24.464], [6.038, 9.181, 16.992], [3.428, 4.576, 22.515], [4.858, 5.637, 18.198], [10.428, 2.05, 22.707], [7.136, 7.601, 19.651], [4.311, 9.937, 16.31], [3.429, 7.297, 22.71], [8.676, 4.535, 24.469], [0.896, 5.637, 19.495], [6.933, 7.295, 22.702], [2.752, 0.596, 17.517], [9.578, 9.601, 17.45], [1.711, 8.304, 20.855], [1.683, 1.724, 24.517], [3.431, 0.578, 24.092], [6.893, 4.097, 20.36], [8.675, 6.98, 24.528], [3.649, 4.208, 18.982], [8.566, 10.286, 15.752], [10.292, 4.02, 17.825], [3.435, 9.822, 22.51], [6.929, 5.829, 24.097], [8.677, 3.165, 22.995], [5.649, 7.579, 18.051], [0.86, 6.158, 16.651], [6.178, 8.322, 15.254], [8.651, 3.26, 20.818], [6.928, 0.58, 24.096], [8.678, 8.415, 22.993], [8.719, 8.056, 20.846], [1.676, 4.532, 24.469], [8.683, 9.788, 24.461], [3.074, 6.431, 17.919], [3.457, 2.419, 20.059], [1.678, 8.413, 22.993], [6.467, 4.191, 14.102], [6.583, 6.852, 12.566], [6.035, 5.856, 19.927], [5.176, 1.728, 24.523], [5.178, 3.168, 22.995], [5.182, 8.413, 22.994], [1.672, 6.974, 24.523], [6.929, 9.825, 22.512], [10.424, 5.828, 24.098], [0.1, 7.177, 20.338], [8.446, 6.162, 18.968], [1.68, 3.166, 22.993], [3.426, 5.827, 24.1], [1.967, 2.508, 18.23], [8.677, 1.728, 24.522], [6.93, 4.573, 22.514], [9.433, 5.824, 17.271], [7.721, 9.018, 18.283], [6.163, 0.001, 20.917], [4.054, 5.456, 13.843], [8.394, 5.148, 15.698], [3.49, 0.38, 13.552], [8.866, 4.107, 13.296], [1.882, 5.97, 14.467], [4.566, 0.684, 20.776], [2.513, 7.411, 12.65], [8.239, 7.872, 14.241], [4.437, 4.294, 15.196], [5.535, 4.66, 12.152], [4.128, 8.972, 14.18], [9.69, 0.7, 18.569], [6.976, 0.501, 11.983], [6.676, 0.938, 16.963], [4.567, 1.553, 18.304], [1.122, 9.869, 16.974], [4.499, 6.802, 11.102], [9.186, 7.727, 16.297], [6.564, 0.644, 14.284], [6.712, 3.224, 18.538], [6.884, 0.818, 19.575], [10.432, 2.424, 19.603]]}, "structure_after_r2SCAN": {"cell_angstrom": [10.5, 10.5, 30.0], "elements": "Si O O O O Si Si O O O Si O Si O O Si Si O Si Si O O O O O O O Si O O Si O O O O O O O Si O Si Si O O Si O Si O O O O Si O O O O Si O O O Si O O Si O O Si O O Si Si Si O Hf Hf O O O O O O O O Hf O Hf O O O O O Hf O Hf O Hf O O O O O Hf Hf O O Hf Hf O O O O O Hf Hf O O O O Hf Hf O O O O Hf Hf O O O O Hf Hf O O Hf Hf O Hf Hf O O O Hf O Al O O O O Th O O Th Al Th Th O Th O O O O O O O O Th", "tags": "00000101101101110010101010110010110000110110010101101101111000011010010022122212111111222121212112212111221211122211112212211211122222211221221111111111111111111111111", "positions_angstrom": [[2.89, 8.423, 6.047], [7.888, 6.806, 6.396], [8.286, 2.009, 7.374], [9.665, 8.575, 5.899], [4.387, 8.602, 5.472], [6.214, 1.529, 18.374], [6.776, 9.222, 8.929], [4.369, 4.057, 9.532], [0.929, 4.393, 12.684], [8.072, 8.752, 8.065], [1.543, 2.941, 12.185], [2.608, 7.799, 15.409], [1.938, 3.24, 7.114], [6.9, 0.023, 9.811], [8.21, 2.392, 15.303], [8.632, 4.907, 10.003], [1.843, 8.073, 8.588], [3.144, 2.26, 6.635], [8.005, 3.873, 14.658], [1.388, 6.0, 6.589], [5.729, 2.428, 10.971], [4.971, 0.527, 5.882], [4.312, 2.788, 14.105], [1.742, 9.541, 5.69], [9.637, 5.562, 11.131], [8.966, 5.626, 8.584], [5.354, 9.1, 12.073], [9.933, 5.101, 12.627], [0.643, 9.047, 8.047], [0.4, 2.81, 6.81], [9.796, 1.994, 10.256], [2.182, 4.626, 6.352], [7.19, 4.98, 10.723], [2.264, 0.474, 19.654], [7.006, 9.18, 5.637], [5.868, 2.868, 6.326], [1.496, 6.551, 8.121], [10.315, 5.756, 6.292], [3.173, 1.657, 14.257], [6.531, 7.962, 9.96], [8.16, 8.385, 6.471], [7.54, 0.924, 15.487], [8.839, 1.268, 11.279], [10.125, 0.452, 6.42], [8.85, 5.644, 6.96], [2.899, 3.299, 11.359], [0.329, 9.528, 6.51], [2.252, 8.147, 10.141], [4.987, 1.571, 8.386], [9.161, 3.399, 9.787], [2.759, 1.418, 15.77], [9.874, 1.693, 7.391], [0.643, 2.265, 11.098], [8.225, 9.28, 12.697], [2.157, 7.042, 5.612], [10.144, 6.371, 13.597], [5.86, 7.72, 11.393], [2.369, 5.583, 10.48], [2.794, 4.339, 15.889], [5.635, 9.435, 7.802], [4.702, 1.822, 6.793], [6.578, 3.609, 8.688], [3.113, 8.473, 7.664], [2.877, 7.002, 11.107], [1.793, 2.136, 13.513], [1.97, 3.516, 8.699], [2.812, 4.128, 9.932], [10.328, 1.296, 8.876], [8.047, 4.34, 6.496], [5.425, 2.771, 9.424], [7.188, 3.207, 7.218], [5.518, 9.542, 6.189], [3.389, 1.852, 22.684], [10.388, 0.382, 24.077], [1.957, 7.85, 17.358], [6.884, 1.852, 22.689], [5.133, 4.339, 24.454], [5.139, 6.78, 24.505], [5.485, 8.597, 20.642], [5.14, 9.589, 24.45], [5.443, 4.72, 16.492], [3.283, 8.98, 18.405], [1.7, 2.838, 20.846], [3.272, 9.437, 20.358], [5.206, 3.005, 20.882], [1.944, 4.473, 17.821], [10.385, 4.38, 22.497], [10.383, 7.103, 22.692], [10.393, 9.631, 22.493], [0.178, 7.998, 18.492], [1.641, 9.586, 24.448], [6.094, 9.052, 16.997], [3.386, 4.38, 22.499], [4.924, 5.476, 18.162], [10.386, 1.854, 22.691], [7.195, 7.468, 19.602], [4.377, 9.81, 16.295], [3.386, 7.101, 22.694], [8.634, 4.339, 24.453], [0.971, 5.548, 19.424], [6.89, 7.099, 22.686], [2.791, 0.48, 17.464], [9.642, 9.5, 17.398], [1.677, 8.158, 20.831], [1.64, 1.528, 24.501], [3.389, 0.382, 24.076], [6.867, 3.885, 20.385], [8.632, 6.784, 24.512], [3.686, 4.072, 18.949], [8.593, 10.186, 15.707], [10.353, 3.933, 17.758], [3.392, 9.626, 22.494], [6.887, 5.633, 24.081], [8.635, 2.969, 22.979], [5.731, 7.407, 17.998], [0.938, 6.066, 16.599], [6.256, 8.22, 15.254], [8.632, 3.072, 20.799], [6.885, 0.384, 24.08], [8.636, 8.219, 22.977], [8.698, 7.948, 20.85], [1.634, 4.336, 24.453], [8.64, 9.592, 24.445], [3.163, 6.3, 17.844], [3.444, 2.269, 20.029], [1.636, 8.217, 22.977], [6.523, 4.089, 14.065], [6.573, 6.834, 12.559], [6.179, 5.67, 19.839], [5.134, 1.532, 24.507], [5.135, 2.971, 22.979], [5.139, 8.217, 22.978], [1.63, 6.778, 24.507], [6.887, 9.629, 22.496], [10.382, 5.632, 24.082], [0.064, 7.037, 20.259], [8.656, 6.152, 18.961], [1.637, 2.97, 22.977], [3.383, 5.631, 24.084], [1.989, 2.387, 18.2], [8.634, 1.532, 24.506], [6.887, 4.377, 22.498], [9.522, 5.75, 17.208], [7.794, 8.881, 18.236], [6.122, -0.204, 20.895], [4.13, 5.44, 13.857], [8.441, 5.032, 15.688], [3.607, 0.299, 13.497], [8.936, 4.016, 13.295], [1.942, 5.899, 14.439], [4.542, 0.51, 20.77], [2.544, 7.357, 12.635], [8.296, 7.847, 14.181], [4.491, 4.207, 15.15], [5.546, 4.615, 12.134], [4.232, 8.886, 14.178], [9.701, 0.608, 18.476], [6.941, 0.476, 11.966], [6.707, 0.824, 16.943], [4.579, 1.412, 18.294], [1.192, 9.755, 16.89], [4.517, 6.781, 11.043], [9.272, 7.631, 16.219], [6.545, 0.571, 14.292], [6.72, 3.053, 18.545], [6.845, 0.599, 19.542], [10.44, 2.345, 19.526]]}, "run_times": ["melt and quench of 2 cells with the learned potential PET-MAD, 64 runs (167 atoms): 3,600 to 5,682 s each on 4 vCPUs (AMD EPYC).", "r²SCAN relaxation, 127 runs (167 atoms): 162 to 1,112 s each on 16 vCPUs (AMD EPYC, Intel Xeon).", "HSE06 single point, 4 runs (167 atoms): 688 to 862 s each on 16 vCPUs (AMD EPYC, Intel Xeon)."]}